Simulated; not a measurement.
{"subject": "A step of wet etching: the Ge–Ge bond of Ge(OH)₃–GeH₃, attacked in water by HF, with 3 further water molecules", "context": "The cluster is a free molecule that stands for one site of germanium, with no lattice to hold it. The etchant is met in dilute HF. Clusters and etchants are crossed systematically, so this needn't be a workable etch, and one step's rate isn't a film's etch rate.", "cluster_smiles": "[OH][Ge:1]([OH])([OH])[GeH3:2]", "etchant_smiles": "[FH:3]", "numbered_atoms": "1 is the centre, 2 leaves it, and 3 or an atom like it attacks. Protons on N, O, S and halogens are free to move, so the names are of the starting forms.", "total_charge": 0, "method": {"search": "A learned potential (OrbMol-v2), with a correction for the solvent that we fitted to DFT, searched at random for the complexes, intermediates and saddles, with protons passing directly or by way of the other molecules. It kept only paths on which the named etchant breaks the named bond, though a water may bind the centre too, and which leave the cluster's other bonds whole. So an attack by another of the molecules, on another bond or on a capping group may be faster. Most of that search ran on a quicker network that we taught to copy the potential, which then refined the lowest. All structures are closed shells, so no path by way of radicals, or of the solid's own electrons and holes, was searched.", "structures_and_vibrations": "B3LYP-D4 in PySCF, in a C-PCM continuum of water with SMD's radii (but at least 2 Å for metals), then converged the lowest candidates, followed each saddle downhill to both its ends by relaxations in short steps, and gave the vibrations, by differences of its forces. Its basis is def2-SVP on H to F, and def2-TZVP on heavier atoms without the main groups' f functions, with diffuse functions on N, chalcogens and halogens. Every structure, vibration and energy here is from DFT or beyond. ", "energies": "Final energies are single points by PySCF, in the def2-TZVPD basis with density fitting, in SMD's continuum of water at 25 °C, with SMD18's radii for Br and I and at least 2 Å for each metal. Elements past Kr have def2's scalar-relativistic core potentials, and there is no other relativity, no spin–orbit coupling and no counterpoise correction. The second continuum is C-PCM, with 1.2 times the van der Waals radii (1.32 Å for H, and at least 2.4 Å for metals) and no surface tensions. The values in a vacuum are on the same structures. There most ions with two or more negative charges don't bind their last electrons, which only the basis holds in. CCSD(T) is a composite estimate of its basis limit in a vacuum, with ωB97M-V's solvation energy added: Hartree–Fock in quadruple zeta, MP2's correlation extrapolated from triple and quadruple zeta (both by PySCF), and Psi4's DLPNO-CCSD(T) less its local MP2 in triple zeta, with its normal cut-offs, but for a tight one on pairs and looser ones on triples. The bases are jun-cc-pV(n+d)Z for H, B to F and Al to Cl, cc-pwCVnZ for the d block, and aug-cc-pwCVnZ less its highest diffuse shell for the heavier p block, with core potentials from Cu on. The d block's outer cores and the heavier p block's d shells are correlated, and other cores are frozen. On 14 small reactions of ours, the local approximation was 0.014 eV (0.6% of their mean size) from canonical CCSD(T) on average, and at most 0.04 eV (3%), and bound every complex a little too weakly.", "charges_and_bond_orders": "Charges, Wiberg's bond orders (both in intrinsic atomic orbitals) and frontier levels are ωB97M-V's in SMD. Atoms are numbered by their lines in that point's own structure, and angles are in degrees.", "free_energies": "A free energy adds to each method's energy the zero-point and thermal terms of a rigid rotor and harmonic oscillator, with Grimme's free-rotor entropy for soft modes, at 1 mol/L. Each state is the lowest arrangement that was found for it, with no symmetry number or entropy of conformers, so values are for one bond. Changes of conformer and of hydrogen bonds, the moves of protons away from an intermediate's centre or within the reactants' and products' complexes, and a metal's uptake of water are all taken to be fast.", "barriers_and_rates": "The barrier is the largest rise in free energy along the path, from the separate reactants, their complex, or any intermediate that is reached before that rise's top. B3LYP-D4, with estimated thermal terms, judges which minima off the path are so reached. But where such a minimum seemed deep enough to raise the barrier, and its way in lay within about 30 kJ/mol of that top, ωB97M-V at 25 °C settles it for all methods. Every method's barrier is along the path that is lowest by ωB97M-V, which needn't be its own lowest. Rates are Eyring's, with no tunnelling or recrossing. The continuum is that of pure water at 25 °C at every temperature, which is a rough stand-in for a hot or concentrated bath, and its own entropy is counted in the energy. Bringing molecules together costs a gas's entropy here, so a barrier from the separate reactants probably grows too fast with temperature, by roughly 15 kJ/mol in 100 K, and these rates give no reliable activation energy."}, "known_errors": "These calculations missed their check against measurements, in every method. On 31 measured rates of molecules in water, ωB97M-V's barriers are 13 kJ/mol (17%) off on average, which is over a hundredfold in rate. It orders 49 of 53 clearly different pairs of molecules' rates rightly, but its differences are about as far off as the measured ones are large. Against 19 etch rates of Si, Ge and their compounds, each taken as one site's barrier, it's 27 kJ/mol (30%) off, and orders only 16 of 21 clear pairs rightly, so it doesn't predict selectivities. Its 22 activation energies are 30 kJ/mol (51%) too low on average. No molecule tested an oxidation, fluoride's attack on Si, or any bond of Si or Ge but Si–O, and nothing tested HfO₂, ZrO₂, a low-k film or any III–V compound but AlN. For bonds of Ge, ωB97M-V rightly makes SiGe slower than Si in TMAH, but with a barrier 40 kJ/mol (46%) too high. That of Ge in H₂O₂ is 57 (83%) too high, which wrongly makes it slower than Si there, though it really etches far faster. In our own tests, three new searches in place of the one, with an earlier and less thorough way of following them up, moved 102 barriers by 4 kJ/mol (6%) on average, 13 of them by over 10, and by at most 26. Converging and vibrating the structures again in a triple-zeta basis on every atom moved 21 smaller cases' barriers by 1.2 kJ/mol (1.4%) on average, and by at most 4. The forces leave out the grid's response. Adding it, on a finer grid, moved 34 structures' free energies by 0.3 kJ/mol on average (0.4% of a typical barrier), and by at most 3.", "separate_reactants": {"about": "The zero of every level is the cluster alone at 1 mol/L, and the etchant together with its waters at 1 mol/L, each in the continuum.", "cluster": {"centre": "Ge2", "centre's_charge": 1.37, "centre's_neighbours": [{"atoms": "Ge2–Ge5", "group": "GeH₃, which leaves", "length_ang": 2.442, "bond_order": 0.9, "charge": 0.26}, {"atoms": "Ge2–O1", "group": "OH", "length_ang": 1.804, "bond_order": 0.75, "charge": -0.89, "hydrogen_bonds_accepted": 0, "angle_from_the_leaving_atom": 117}, {"atoms": "Ge2–O3", "group": "OH", "length_ang": 1.799, "bond_order": 0.76, "charge": -0.88, "hydrogen_bonds_accepted": 0, "angle_from_the_leaving_atom": 117}, {"atoms": "Ge2–O4", "group": "OH", "length_ang": 1.813, "bond_order": 0.73, "charge": -0.89, "hydrogen_bonds_accepted": 0, "angle_from_the_leaving_atom": 114}], "highest_filled_eV": -9.989, "lowest_empty_eV": 0.733}, "etchant_with_its_waters": {"molecules": "HF + 3 H₂O", "highest_filled_eV": -11.694}}, "mechanism": "associative: the centre takes a new group, and the bond breaks afterwards", "lowest_path_found": [{"point": "the reactants' complex", "molecules": "Ge₂H₆O₃ + HF + 3 H₂O", "free_energy_at_25_C_kJ_per_mol": {"ωB97M-V": 21.9, "PBE0-D3(BJ)": 15.8, "r²SCAN-D4": 15.4, "LC-ωPBE-D3(BJ)": 20.8, "ωB97M-V in C-PCM": 16.3}, "energy_without_thermal_terms_by_ωB97M-V_kJ_per_mol": -33.8, "centre": "Ge2", "centre's_charge": 1.36, "centre's_neighbours": [{"atoms": "Ge2–Ge5", "group": "GeH₃, which leaves", "length_ang": 2.437, "bond_order": 0.92, "charge": 0.29}, {"atoms": "Ge2–O1", "group": "OH", "length_ang": 1.786, "bond_order": 0.81, "charge": -0.89, "hydrogen_bonds_accepted": 0, "angle_from_the_leaving_atom": 113}, {"atoms": "Ge2–O3", "group": "OH", "length_ang": 1.819, "bond_order": 0.71, "charge": -0.84, "hydrogen_bonds_accepted": 1, "angle_from_the_leaving_atom": 115}, {"atoms": "Ge2–O4", "group": "OH", "length_ang": 1.813, "bond_order": 0.71, "charge": -0.84, "hydrogen_bonds_accepted": 1, "angle_from_the_leaving_atom": 115}]}, {"point": "saddle 1", "what": "Between the two ends of its descents, Ge2–F6 forms and H16 moves from F6 to O7.", "unstable_mode_per_cm": "127i", "that_mode_mostly_changes": ["Ge2–F6", "F6–H16", "O7–H16"], "free_energy_at_25_C_kJ_per_mol": {"ωB97M-V": 43.7, "PBE0-D3(BJ)": 44.7, "r²SCAN-D4": 35.8, "LC-ωPBE-D3(BJ)": 48.2, "ωB97M-V in C-PCM": 37.2}, "energy_without_thermal_terms_by_ωB97M-V_kJ_per_mol": -15.0, "note": "By ωB97M-V, with the thermal terms, it lies under a neighbouring minimum, and so is no barrier from that side.", "centre": "Ge2", "centre's_charge": 1.35, "centre's_neighbours": [{"atoms": "Ge2–Ge5", "group": "GeH₃, which leaves", "length_ang": 2.43, "bond_order": 0.91, "charge": 0.29}, {"atoms": "Ge2–O1", "group": "OH", "length_ang": 1.821, "bond_order": 0.71, "charge": -0.84, "hydrogen_bonds_accepted": 1, "angle_from_the_leaving_atom": 121}, {"atoms": "Ge2–O3", "group": "OH", "length_ang": 1.826, "bond_order": 0.7, "charge": -0.84, "hydrogen_bonds_accepted": 1, "angle_from_the_leaving_atom": 120}, {"atoms": "Ge2–O4", "group": "OH", "length_ang": 1.845, "bond_order": 0.68, "charge": -0.92, "hydrogen_bonds_accepted": 0, "angle_from_the_leaving_atom": 108}, {"atoms": "Ge2–F6", "group": "F", "length_ang": 2.371, "bond_order": 0.17, "charge": -0.62, "hydrogen_bonds_accepted": 1, "angle_from_the_leaving_atom": 76}], "other_changing_bonds": [{"atoms": "F6–H16", "length_ang": 1.218, "bond_order": 0.34}, {"atoms": "O7–H16", "length_ang": 1.14, "bond_order": 0.49}]}, {"point": "intermediate 1", "what": "an adduct", "molecules": "Ge₂H₆O₃F⁻ + H₃O⁺ + 2 H₂O", "free_energy_at_25_C_kJ_per_mol": {"ωB97M-V": 50.5, "PBE0-D3(BJ)": 48.8, "r²SCAN-D4": 37.5, "LC-ωPBE-D3(BJ)": 53.5, "ωB97M-V in C-PCM": 42.9}, "energy_without_thermal_terms_by_ωB97M-V_kJ_per_mol": -20.4, "centre": "Ge2", "centre's_charge": 1.37, "centre's_neighbours": [{"atoms": "Ge2–Ge5", "group": "GeH₃, which leaves", "length_ang": 2.437, "bond_order": 0.9, "charge": 0.25}, {"atoms": "Ge2–O1", "group": "OH", "length_ang": 1.848, "bond_order": 0.66, "charge": -0.82, "hydrogen_bonds_accepted": 1, "angle_from_the_leaving_atom": 123}, {"atoms": "Ge2–O3", "group": "OH", "length_ang": 1.906, "bond_order": 0.56, "charge": -0.88, "hydrogen_bonds_accepted": 1, "angle_from_the_leaving_atom": 100}, {"atoms": "Ge2–O4", "group": "OH", "length_ang": 1.839, "bond_order": 0.68, "charge": -0.85, "hydrogen_bonds_accepted": 1, "angle_from_the_leaving_atom": 123}, {"atoms": "Ge2–F6", "group": "F", "length_ang": 1.964, "bond_order": 0.4, "charge": -0.69, "hydrogen_bonds_accepted": 0, "angle_from_the_leaving_atom": 89}]}, {"point": "saddle 2", "what": "Between the two ends of its descents, Ge2–Ge5 breaks.", "unstable_mode_per_cm": "66i", "that_mode_mostly_changes": ["Ge2–Ge5"], "free_energy_at_25_C_kJ_per_mol": {"ωB97M-V": 155.7, "PBE0-D3(BJ)": 151.9, "r²SCAN-D4": 145.8, "LC-ωPBE-D3(BJ)": 171.1, "ωB97M-V in C-PCM": 155.3}, "energy_without_thermal_terms_by_ωB97M-V_kJ_per_mol": 98.4, "note": "By ωB97M-V, with the thermal terms, it lies under a neighbouring minimum, and so is no barrier from that side.", "centre": "Ge2", "centre's_charge": 1.83, "centre's_neighbours": [{"atoms": "Ge2–Ge5", "group": "GeH₃, which leaves", "length_ang": 3.559, "bond_order": 0.09, "charge": -0.35}, {"atoms": "Ge2–O1", "group": "OH", "length_ang": 1.781, "bond_order": 0.73, "charge": -0.82, "hydrogen_bonds_accepted": 1, "angle_from_the_leaving_atom": 83}, {"atoms": "Ge2–O3", "group": "OH", "length_ang": 1.768, "bond_order": 0.79, "charge": -0.83, "hydrogen_bonds_accepted": 1, "angle_from_the_leaving_atom": 68}, {"atoms": "Ge2–O4", "group": "OH", "length_ang": 1.764, "bond_order": 0.81, "charge": -0.84, "hydrogen_bonds_accepted": 0, "angle_from_the_leaving_atom": 81}, {"atoms": "Ge2–F6", "group": "F", "length_ang": 1.761, "bond_order": 0.63, "charge": -0.57, "hydrogen_bonds_accepted": 0, "angle_from_the_leaving_atom": 169}]}, {"point": "intermediate 2", "what": "an intermediate with the bond broken and a new group on the centre", "molecules": "GeH₃O₃F + GeH₃⁻ + H₃O⁺ + 2 H₂O", "free_energy_at_25_C_kJ_per_mol": {"ωB97M-V": 155.8, "PBE0-D3(BJ)": 149.0, "r²SCAN-D4": 143.1, "LC-ωPBE-D3(BJ)": 170.8, "ωB97M-V in C-PCM": 162.5}, "energy_without_thermal_terms_by_ωB97M-V_kJ_per_mol": 93.5, "centre": "Ge2", "centre's_charge": 1.86, "centre's_neighbours": [{"atoms": "Ge2–Ge5", "group": "GeH₃, which leaves", "length_ang": 4.19, "bond_order": 0, "charge": -0.32}, {"atoms": "Ge2–O1", "group": "OH", "length_ang": 1.748, "bond_order": 0.85, "charge": -0.87, "hydrogen_bonds_accepted": 0, "angle_from_the_leaving_atom": 48}, {"atoms": "Ge2–O3", "group": "OH", "length_ang": 1.769, "bond_order": 0.78, "charge": -0.83, "hydrogen_bonds_accepted": 1, "angle_from_the_leaving_atom": 88}, {"atoms": "Ge2–O4", "group": "OH", "length_ang": 1.777, "bond_order": 0.75, "charge": -0.82, "hydrogen_bonds_accepted": 1, "angle_from_the_leaving_atom": 91}, {"atoms": "Ge2–F6", "group": "F", "length_ang": 1.759, "bond_order": 0.64, "charge": -0.57, "hydrogen_bonds_accepted": 0, "angle_from_the_leaving_atom": 152}]}, {"point": "saddle 3", "what": "Between the two ends of its descents, H19 moves from O8 to Ge5.", "unstable_mode_per_cm": "720i", "that_mode_mostly_changes": ["O8–H19", "Ge5–H19"], "free_energy_at_25_C_kJ_per_mol": {"ωB97M-V": 143.5, "PBE0-D3(BJ)": 137.6, "r²SCAN-D4": 128.7, "LC-ωPBE-D3(BJ)": 153.1, "ωB97M-V in C-PCM": 143.5}, "energy_without_thermal_terms_by_ωB97M-V_kJ_per_mol": 96.0, "note": "By ωB97M-V, with the thermal terms, it lies under a neighbouring minimum, and so is no barrier from that side.", "centre": "Ge2", "centre's_charge": 1.86, "centre's_neighbours": [{"atoms": "Ge2–Ge5", "group": "GeH₃, which leaves", "length_ang": 4.161, "bond_order": 0, "charge": -0.17}, {"atoms": "Ge2–O1", "group": "OH", "length_ang": 1.762, "bond_order": 0.81, "charge": -0.85, "hydrogen_bonds_accepted": 0, "angle_from_the_leaving_atom": 64}, {"atoms": "Ge2–O3", "group": "OH", "length_ang": 1.774, "bond_order": 0.76, "charge": -0.83, "hydrogen_bonds_accepted": 1, "angle_from_the_leaving_atom": 60}, {"atoms": "Ge2–O4", "group": "OH", "length_ang": 1.752, "bond_order": 0.83, "charge": -0.88, "hydrogen_bonds_accepted": 0, "angle_from_the_leaving_atom": 109}, {"atoms": "Ge2–F6", "group": "F", "length_ang": 1.756, "bond_order": 0.63, "charge": -0.57, "hydrogen_bonds_accepted": 0, "angle_from_the_leaving_atom": 149}], "other_changing_bonds": [{"atoms": "Ge5–H19", "length_ang": 1.935, "bond_order": 0.45}, {"atoms": "O8–H19", "length_ang": 1.167, "bond_order": 0.46}]}, {"point": "the products' complex", "molecules": "GeH₃O₃F + GeH₄ + 3 H₂O", "free_energy_at_25_C_kJ_per_mol": {"ωB97M-V": 19.3, "PBE0-D3(BJ)": 29.4, "r²SCAN-D4": 19.5, "LC-ωPBE-D3(BJ)": 22.4, "ωB97M-V in C-PCM": 19.4}, "energy_without_thermal_terms_by_ωB97M-V_kJ_per_mol": -34.0, "centre": "Ge2", "centre's_charge": 1.84, "centre's_neighbours": [{"atoms": "Ge2–Ge5", "group": "GeH₄, which leaves", "length_ang": 4.629, "bond_order": 0, "charge": 0.39}, {"atoms": "Ge2–O1", "group": "OH", "length_ang": 1.749, "bond_order": 0.83, "charge": -0.88, "hydrogen_bonds_accepted": 0}, {"atoms": "Ge2–O3", "group": "OH", "length_ang": 1.782, "bond_order": 0.75, "charge": -0.84, "hydrogen_bonds_accepted": 1}, {"atoms": "Ge2–O4", "group": "OH", "length_ang": 1.755, "bond_order": 0.82, "charge": -0.89, "hydrogen_bonds_accepted": 0}, {"atoms": "Ge2–F6", "group": "F", "length_ang": 1.758, "bond_order": 0.63, "charge": -0.57, "hydrogen_bonds_accepted": 0}]}], "barrier": {"at_25_C_kJ_per_mol": {"ωB97M-V": 155.8, "PBE0-D3(BJ)": 151.9, "r²SCAN-D4": 145.8, "LC-ωPBE-D3(BJ)": 171.1, "ωB97M-V in C-PCM": 162.5}, "range_over_the_methods_kJ_per_mol": 25.3, "that_range_as_percent_of_ωB97M-V's_barrier": 16, "by_ωB97M-V_it_runs": "from the separate reactants to intermediate 2", "its_parts_by_ωB97M-V_kJ_per_mol": {"energy_in_a_vacuum": 88.3, "the_continuum": 5.2, "zero_point_energy": 8.3, "thermal_enthalpy": -2.8, "minus_T_times_entropy": 56.8}, "the_same_rise_by_the_structures'_B3LYP-D4_kJ_per_mol": 168.2}, "rates": [{"celsius": 25, "barrier_by_ωB97M-V_kJ_per_mol": 155.8, "log10_of_the_rate_per_second_with_1_mol_per_L_of_etchant": {"ωB97M-V": -14.5, "PBE0-D3(BJ)": -13.8, "r²SCAN-D4": -12.7, "LC-ωPBE-D3(BJ)": -17.2, "ωB97M-V in C-PCM": -15.7}, "log10_of_the_dilute_rate_constant_from_the_separate_reactants_by_ωB97M-V_L_per_mol_s": -14.5}, {"celsius": 80, "barrier_by_ωB97M-V_kJ_per_mol": 166.6, "log10_of_the_rate_per_second_with_1_mol_per_L_of_etchant": {"ωB97M-V": -11.8, "PBE0-D3(BJ)": -11.1, "r²SCAN-D4": -10.2, "LC-ωPBE-D3(BJ)": -14.0, "ωB97M-V in C-PCM": -12.8}}], "another_path": {"mechanism": "associative: the centre takes a new group, and the bond breaks afterwards", "points": ["the reactants' complex", {"point": "saddle 4", "what": "Between the two ends of its descents, Ge2–F6 forms.", "unstable_mode_per_cm": "60i", "that_mode_mostly_changes": ["Ge2–F6"], "free_energy_at_25_C_kJ_per_mol": {"ωB97M-V": 54.8, "PBE0-D3(BJ)": 59.4, "r²SCAN-D4": 49.2, "LC-ωPBE-D3(BJ)": 60.4, "ωB97M-V in C-PCM": 55.5}, "energy_without_thermal_terms_by_ωB97M-V_kJ_per_mol": -12.9, "centre": "Ge2", "centre's_charge": 1.33, "centre's_neighbours": [{"atoms": "Ge2–Ge5", "group": "GeH₃, which leaves", "length_ang": 2.431, "bond_order": 0.91, "charge": 0.31}, {"atoms": "Ge2–O1", "group": "OH", "length_ang": 1.824, "bond_order": 0.72, "charge": -0.9, "hydrogen_bonds_accepted": 0, "angle_from_the_leaving_atom": 104}, {"atoms": "Ge2–O3", "group": "OH", "length_ang": 1.795, "bond_order": 0.78, "charge": -0.87, "hydrogen_bonds_accepted": 0, "angle_from_the_leaving_atom": 129}, {"atoms": "Ge2–O4", "group": "OH₂", "length_ang": 1.923, "bond_order": 0.53, "charge": -0.69, "hydrogen_bonds_accepted": 0, "angle_from_the_leaving_atom": 119}, {"atoms": "Ge2–F6", "group": "F", "length_ang": 2.329, "bond_order": 0.19, "charge": -0.68, "hydrogen_bonds_accepted": 2, "angle_from_the_leaving_atom": 81}]}, {"point": "intermediate 3", "what": "an adduct", "molecules": "Ge₂H₇O₃F + 3 H₂O", "free_energy_at_25_C_kJ_per_mol": {"ωB97M-V": 16.0, "PBE0-D3(BJ)": 22.2, "r²SCAN-D4": 16.0, "LC-ωPBE-D3(BJ)": 23.8, "ωB97M-V in C-PCM": 10.2}, "energy_without_thermal_terms_by_ωB97M-V_kJ_per_mol": -49.3, "centre": "Ge2", "centre's_charge": 1.37, "centre's_neighbours": [{"atoms": "Ge2–Ge5", "group": "GeH₃, which leaves", "length_ang": 2.437, "bond_order": 0.91, "charge": 0.3}, {"atoms": "Ge2–O1", "group": "OH", "length_ang": 1.812, "bond_order": 0.72, "charge": -0.83, "hydrogen_bonds_accepted": 1, "angle_from_the_leaving_atom": 123}, {"atoms": "Ge2–O3", "group": "OH₂", "length_ang": 2.312, "bond_order": 0.24, "charge": -0.74, "hydrogen_bonds_accepted": 0, "angle_from_the_leaving_atom": 86}, {"atoms": "Ge2–O4", "group": "OH", "length_ang": 1.817, "bond_order": 0.72, "charge": -0.84, "hydrogen_bonds_accepted": 1, "angle_from_the_leaving_atom": 122}, {"atoms": "Ge2–F6", "group": "F", "length_ang": 1.841, "bond_order": 0.52, "charge": -0.64, "hydrogen_bonds_accepted": 0, "angle_from_the_leaving_atom": 102}]}, {"point": "saddle 5", "what": "Between the two ends of its descents, Ge2–Ge5 breaks and H18 moves from O4 to O7.", "unstable_mode_per_cm": "110i", "that_mode_mostly_changes": ["Ge2–Ge5"], "free_energy_at_25_C_kJ_per_mol": {"ωB97M-V": 162.3, "PBE0-D3(BJ)": 159.3, "r²SCAN-D4": 151.1, "LC-ωPBE-D3(BJ)": 179.1, "ωB97M-V in C-PCM": 164.5}, "energy_without_thermal_terms_by_ωB97M-V_kJ_per_mol": 100.5, "centre": "Ge2", "centre's_charge": 1.81, "centre's_neighbours": [{"atoms": "Ge2–Ge5", "group": "GeH₃, which leaves", "length_ang": 3.471, "bond_order": 0.12, "charge": -0.37}, {"atoms": "Ge2–O1", "group": "OH", "length_ang": 1.775, "bond_order": 0.77, "charge": -0.82, "hydrogen_bonds_accepted": 1, "angle_from_the_leaving_atom": 75}, {"atoms": "Ge2–O3", "group": "OH", "length_ang": 1.769, "bond_order": 0.79, "charge": -0.83, "hydrogen_bonds_accepted": 1, "angle_from_the_leaving_atom": 71}, {"atoms": "Ge2–O4", "group": "OH", "length_ang": 1.782, "bond_order": 0.75, "charge": -0.82, "hydrogen_bonds_accepted": 1, "angle_from_the_leaving_atom": 170}, {"atoms": "Ge2–F6", "group": "F", "length_ang": 1.762, "bond_order": 0.63, "charge": -0.56, "hydrogen_bonds_accepted": 0, "angle_from_the_leaving_atom": 84}]}, "intermediate 2", "saddle 3", "the products' complex"], "barrier_at_25_C_kJ_per_mol": {"ωB97M-V": 162.3, "PBE0-D3(BJ)": 159.3, "r²SCAN-D4": 151.1, "LC-ωPBE-D3(BJ)": 179.1, "ωB97M-V in C-PCM": 164.5}}, "net_reaction": {"about": "That bond's reaction with the neutral reagent, between separate molecules in the continuum with no explicit water, each at 1 mol/L but for water, which is pure. Against eight measured equilibria, ωB97M-V's net reactions are 28 kJ/mol (109%) too favourable for the four in which HF replaces a borate's OH, and 6 (47%) off on average for the rest. Against the NBS tables (Wagman et al., J. Phys. Chem. Ref. Data 11, Suppl. 2, 1982), ωB97M-V in SMD hydrates a lone HF 14 kJ/mol (43%) too weakly, and a water 4 kJ/mol (16%) too strongly, which by itself makes the side with HF too high.", "smiles": "F + [OH][Ge]([OH])([OH])[GeH3] >> [GeH4] + [OH][Ge]([OH])([OH])[F]", "free_energy_at_25_C_kJ_per_mol": {"ωB97M-V": -31.4, "PBE0-D3(BJ)": -20.1, "r²SCAN-D4": -33.6, "LC-ωPBE-D3(BJ)": -30.4, "CCSD(T)": -25.2, "ωB97M-V in C-PCM": -37.9}, "energy_without_thermal_terms_by_ωB97M-V_kJ_per_mol": -22.8}, "other_saddles_or_held_points": {"about": "These are the structures' own B3LYP-D4 energies, with no thermal terms, above the reactants' complex. None is on the paths above.", "list": [{"between": ["the reactants' complex", "intermediate 2"], "is_a_saddle": true, "energy_kJ_per_mol": 181.0, "changing_bonds_ang": ["Ge–Ge 3.50"]}]}, "starts_in_the_search": 8641, "series": ["Ge–GeH₃, with OH or GeH₃ on the centre, in which what changes is the number of GeH₃ groups on the centre", "Ge–GeH₃, with H or OH on the centre, in which what changes is the number of OH groups on the centre", "Ge–GeH₃, with OH or F on the centre, in which what changes is the number of F groups on the centre", "M(OH)₃–M′H₃, in which what changes is the elements M and M′", "Ge(OH)₃–GeH₃ with each etchant"], "structures_ang": {"the separate cluster": ["O -0.567 -2.142 0.263", "Ge 0.351 -0.594 0.139", "O 1.337 -0.820 1.627", "O 1.568 -0.811 -1.187", "Ge -0.968 1.454 -0.036", "H -1.269 -2.207 -0.403", "H 1.903 -0.053 1.808", "H 1.298 -0.361 -2.004", "H -2.002 1.441 1.099", "H -1.651 1.455 -1.410", "H -0.002 2.638 0.104"], "the reactants' complex": ["O 1.251 1.258 1.009", "Ge -0.442 0.711 1.163", "O -1.301 1.086 -0.395", "O -0.315 -1.095 1.049", "Ge -1.523 1.551 3.180", "F 2.364 1.094 -1.448", "O -1.058 -0.264 -2.743", "O 1.430 -2.598 -0.395", "O 1.527 -0.879 -2.444", "H 1.624 1.177 0.099", "H 1.989 0.191 -1.919", "H -1.137 -1.553 1.289", "H -0.582 1.277 4.360", "H -1.759 3.055 2.987", "H -2.848 0.792 3.332", "H -1.547 2.021 -0.479", "H -1.656 -1.026 -2.711", "H 0.556 -0.706 -2.613", "H -1.201 0.215 -1.888", "H 0.825 -2.074 0.187", "H 1.542 -1.567 -1.719", "H 2.262 -2.667 0.098"], "saddle 1": ["O -1.180 1.307 -0.122", "Ge -0.186 0.605 1.233", "O -0.230 -1.214 1.092", "O -1.491 0.814 2.520", "Ge 1.840 1.700 2.010", "F 1.332 0.317 -0.565", "O 0.598 -0.925 -2.428", "O -1.679 0.348 -2.610", "O -0.083 -2.984 -0.960", "H -1.996 1.681 0.250", "H -0.873 -1.554 1.736", "H -1.104 0.910 3.404", "H 2.164 2.855 1.051", "H 1.578 2.240 3.427", "H 2.976 0.668 2.034", "H 0.983 -0.315 -1.546", "H -0.282 -0.481 -2.647", "H 0.356 -1.807 -2.002", "H -1.691 1.098 -3.224", "H -1.544 0.745 -1.710", "H 0.629 -3.617 -0.780", "H -0.119 -2.392 -0.164"], "intermediate 1": ["O 1.184 1.003 0.225", "Ge -0.454 0.529 0.937", "O -1.080 0.372 -0.856", "O -0.618 -1.283 1.199", "Ge -2.063 2.143 1.801", "F 0.468 0.581 2.671", "O 1.082 -2.763 -0.302", "O 2.078 -0.702 -1.447", "O 0.180 -0.236 -3.082", "H 1.799 1.159 0.961", "H -0.379 0.044 -2.294", "H -0.381 -1.478 2.121", "H -1.335 3.478 2.045", "H -3.209 2.361 0.796", "H -2.634 1.628 3.134", "H -2.036 0.219 -0.873", "H 1.681 -3.229 0.301", "H 0.437 -2.277 0.282", "H 1.799 0.015 -0.755", "H 1.770 -1.586 -1.017", "H 0.293 0.559 -3.625", "H 1.418 -0.538 -2.221"], "saddle 2": ["O 1.126 1.324 0.522", "Ge 1.966 -0.218 0.826", "O 0.799 -1.524 1.069", "O 3.406 -0.479 -0.158", "Ge 0.372 -1.175 -2.208", "F 2.688 -0.045 2.422", "O -1.500 -0.730 2.394", "O -1.432 1.444 1.072", "O -2.613 0.959 -1.141", "H 1.711 2.099 0.463", "H -1.955 0.531 -1.730", "H 3.173 -0.678 -1.083", "H 1.472 -0.620 -3.220", "H -0.779 -0.180 -2.712", "H -0.084 -2.397 -3.121", "H 0.460 -1.701 0.144", "H -1.355 -0.620 3.347", "H -0.663 -1.116 2.039", "H -0.451 1.501 0.855", "H -1.922 1.273 0.181", "H -2.894 1.761 -1.612", "H -1.526 0.591 1.652"], "intermediate 2": ["O 1.842 -0.297 -2.086", "Ge 1.926 1.171 -1.142", "O 0.590 2.324 -1.274", "O 2.080 0.982 0.618", "Ge -0.923 -1.898 -1.310", "F 3.389 1.964 -1.711", "O -0.600 -1.742 2.443", "O -0.183 0.741 1.990", "O -1.687 1.448 0.082", "H 0.999 -0.827 -1.868", "H 0.411 2.595 -2.191", "H 0.714 0.807 1.547", "H -2.219 -1.016 -0.965", "H -1.019 -2.774 0.034", "H -1.726 -2.953 -2.195", "H 2.746 0.320 0.875", "H -1.393 -1.891 2.984", "H -0.800 -2.156 1.575", "H -0.982 1.816 -0.499", "H -0.356 -0.255 2.191", "H -1.949 0.609 -0.351", "H -0.861 1.031 1.252"], "saddle 3": ["O -0.335 -1.822 1.970", "Ge -1.584 -1.153 0.923", "O -1.321 -1.424 -0.810", "O -2.072 0.498 1.247", "Ge 2.290 -1.128 -0.596", "F -3.032 -2.057 1.338", "O 0.072 2.185 1.446", "O 1.043 1.677 -1.007", "O -1.069 0.887 -2.334", "H 0.562 -1.789 1.575", "H -0.492 -1.910 -0.997", "H -1.302 1.119 1.325", "H 3.715 -1.704 -0.945", "H 2.185 -1.677 0.894", "H 1.403 -2.261 -1.274", "H -1.264 0.062 -1.833", "H -0.155 3.110 1.637", "H 0.676 1.917 2.159", "H 1.597 0.658 -0.870", "H 0.213 1.441 -1.542", "H -1.849 1.450 -2.213", "H 0.718 1.920 -0.093"], "the products' complex": ["O -1.507 -1.421 -0.157", "Ge -2.125 0.213 -0.068", "O -2.169 0.896 -1.714", "O -1.427 1.305 1.115", "Ge 1.273 -1.517 2.556", "F -3.781 0.019 0.490", "O 1.079 1.860 0.333", "O 0.893 -1.500 -1.333", "O 0.592 1.069 -2.280", "H -0.598 -1.471 -0.577", "H -2.536 1.797 -1.730", "H 1.648 1.170 0.710", "H 2.159 -1.862 3.767", "H 2.130 -0.795 1.499", "H 0.125 -0.599 3.001", "H -0.388 1.103 -2.308", "H -0.482 1.535 0.874", "H 0.704 -2.810 1.949", "H 0.912 -0.604 -1.745", "H 1.575 -1.472 -0.644", "H 0.908 1.450 -3.113", "H 1.014 1.636 -0.625"], "saddle 4": ["O 1.321 2.752 -0.670", "Ge 0.374 1.204 -0.857", "O 0.947 0.739 -2.493", "O 1.483 0.171 0.326", "Ge -1.872 1.807 -0.146", "F -0.660 -0.870 -1.095", "O 0.297 -0.305 2.524", "O -1.477 -1.833 1.199", "O 1.525 -2.221 -0.697", "H 2.252 2.657 -0.932", "H 0.507 -0.091 -2.740", "H 1.656 -0.761 -0.044", "H -2.818 1.434 -1.294", "H -2.195 1.022 1.128", "H -1.883 3.321 0.114", "H -1.239 -1.471 0.302", "H 1.051 0.015 1.258", "H 0.826 -0.849 3.127", "H -2.396 -1.565 1.346", "H -0.406 -0.911 2.156", "H 2.072 -2.321 -1.491", "H 0.634 -1.925 -1.018"], "intermediate 3": ["O 1.473 0.438 0.357", "Ge -0.081 0.259 1.272", "O -1.063 1.349 -0.516", "O -1.081 -1.101 0.602", "Ge -1.045 2.032 2.639", "F 0.731 -0.790 2.548", "O -0.037 -2.199 -1.732", "O 2.577 -1.781 -0.858", "O -0.472 0.225 -2.867", "H 1.385 1.070 -0.374", "H -0.870 0.952 -1.415", "H -1.073 -1.843 1.229", "H -0.380 1.979 4.021", "H -0.768 3.367 1.934", "H -2.552 1.761 2.733", "H -0.802 2.281 -0.580", "H -0.466 -1.879 -0.904", "H 0.921 -2.180 -1.505", "H -0.308 -0.709 -2.567", "H 2.245 -1.000 -0.352", "H -1.221 0.171 -3.480", "H 2.887 -2.404 -0.184"], "saddle 5": ["O -0.136 1.335 -0.953", "Ge -1.334 0.306 -0.144", "O -0.959 -0.529 1.371", "O -1.612 -1.060 -1.254", "Ge -0.356 2.630 2.242", "F -2.870 1.167 -0.070", "O 0.730 -2.313 -1.437", "O 1.973 -0.161 -1.985", "O 0.998 -2.474 1.084", "H 0.118 2.093 -0.387", "H 0.708 -3.317 1.468", "H -1.982 -0.792 -2.112", "H 0.297 3.482 1.050", "H -1.318 3.785 2.754", "H 0.824 2.892 3.274", "H -0.737 0.211 2.000", "H 0.893 -2.461 -0.422", "H -0.213 -1.974 -1.482", "H 2.084 0.005 -2.935", "H 1.291 0.483 -1.680", "H 0.302 -1.817 1.324", "H 1.299 -1.490 -1.707"]}, "run_times": ["search by a learned potential (OrbMol-v2) plus a model of solvation, 3 runs (11 to 22 atoms): 94 to 1,259 s each on 16 vCPUs (AMD EPYC).", "convergence of saddles, with the descents to their ends, by B3LYP-D4 in C-PCM water, in PySCF, 6 runs (22 atoms): 344 to 706 s each on 8 vCPUs (AMD EPYC, Intel Xeon).", "relaxation of the lowest candidates by B3LYP-D4 in C-PCM water, in PySCF, 5 runs (22 atoms): 352 to 533 s each on 8 vCPUs (AMD EPYC).", "vibrations by B3LYP-D4 in C-PCM water, in PySCF, 10 runs (22 atoms): 563 to 749 s each on 16 vCPUs (AMD EPYC, Intel Xeon).", "relaxation of the lowest candidates by B3LYP-D4 in C-PCM water, in PySCF, 5 runs (2 to 11 atoms): 12 to 139 s each on 4 vCPUs (AMD EPYC).", "vibrations by B3LYP-D4 in C-PCM water, in PySCF, 5 runs (2 to 11 atoms): 7 to 210 s each on 4 vCPUs (AMD EPYC).", "search by a learned potential (OrbMol-v2) plus a model of solvation, 3 runs (2 to 8 atoms): 11 to 182 s each on 4 vCPUs (AMD EPYC).", "def2-TZVPD single points in PySCF, in four functionals in SMD water, and in ωB97M-V also in C-PCM and a vacuum, 15 runs (2 to 22 atoms): 11 to 780 s each on 4 vCPUs (AMD EPYC)."]}